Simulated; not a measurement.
{"series": "Adatoms on two layers of pseudomorphic Re on Ru(0001)", "what_changes": "the adatom", "about": "These values are gathered from the members' own records, and the series may have further members that aren't given here. A pair of members is compared in the methods that have both. The methods disagree on it if two put it in opposite orders, each by more than any stated margin, and it's otherwise too close to tell if one is within that margin. Signs are counted likewise. A percentage is null where the mean size is within the margin. Agreement between methods doesn't show that they're right.", "quantities": [{"quantity": "barrier for hopping, in the easiest direction, in eV", "methods_and_checks": ["Plane-wave PAW in the DFT code. Sites and paths were searched on a learned potential that was corrected to each member's first method, and were converged in every semilocal one, while any hybrid's values are single points. A barrier for hopping is the highest saddle on the lowest route that was found from the adatom's lowest site to a copy of it, less that site's energy. On flat faces, mostly of metals, r²SCAN+rVV10's barriers have a median error of 26% against 87 measurements, which misses our mark of 20%. No strained, capped, alloyed or partly covered metal was among them."], "members": [{"member": "Co", "r²SCAN+rVV10": 0.161, "PBEsol": 0.355, "RPBE": 0.266}, {"member": "Cu", "r²SCAN+rVV10": 0.153, "PBEsol": 0.156, "RPBE": 0.131}, {"member": "Mo", "r²SCAN+rVV10": 0.355, "PBEsol": 0.373, "RPBE": 0.344}, {"member": "W", "r²SCAN+rVV10": 0.405, "PBEsol": 0.424, "RPBE": 0.406}], "agreement": {"margin": 0.02, "all methods": {"on_each_member's_sign": {"agree": 4, "disagree": 0}, "on_each_pair's_order": {"agree": 4, "disagree": 0, "too_close_to_tell": 2}}, "PBEsol against r²SCAN+rVV10": {"on_each_member's_sign": {"agree": 4, "disagree": 0}, "on_each_pair's_order": {"agree": 4, "disagree": 0, "too_close_to_tell": 2}, "mean_difference": 0.0585, "mean_absolute_difference_as_percent_of_the_mean_size": 21.8, "mean_absolute_difference_in_changes_between_members_as_percent_of_their_mean_size": 60.4}, "RPBE against r²SCAN+rVV10": {"on_each_member's_sign": {"agree": 4, "disagree": 0}, "on_each_pair's_order": {"agree": 5, "disagree": 0, "too_close_to_tell": 1}, "mean_difference": 0.0183, "mean_absolute_difference_as_percent_of_the_mean_size": 12.9, "mean_absolute_difference_in_changes_between_members_as_percent_of_their_mean_size": 41.4}}}, {"quantity": "adsorption energy, in eV", "methods_and_checks": ["Plane-wave PAW in the DFT code. Sites and paths were searched on a learned potential that was corrected to each member's first method, and were converged in every semilocal one, while any hybrid's values are single points. An adsorption energy is from the clean slab and the free atom, and is negative where the atom binds. Against 26 measured adsorption energies of metal atoms, nearly all on metals, r²SCAN+rVV10's median error is 26% (0.53 eV; always guessing the measured median gives 15%), and it binds too strongly in 21. That misses our mark of 10%."], "members": [{"member": "Co", "r²SCAN+rVV10": -4.068, "PBEsol": -4.908, "RPBE": -3.663}, {"member": "Cu", "r²SCAN+rVV10": -3.73, "PBEsol": -3.699, "RPBE": -2.9}, {"member": "Mo", "r²SCAN+rVV10": -4.589, "PBEsol": -5.657, "RPBE": -4.423}, {"member": "W", "r²SCAN+rVV10": -6.257, "PBEsol": -7.096, "RPBE": -5.834}], "agreement": {"margin": 0.02, "all methods": {"on_each_member's_sign": {"agree": 4, "disagree": 0}, "on_each_pair's_order": {"agree": 6, "disagree": 0}}, "PBEsol against r²SCAN+rVV10": {"on_each_member's_sign": {"agree": 4, "disagree": 0}, "on_each_pair's_order": {"agree": 6, "disagree": 0}, "mean_difference": -0.679, "mean_absolute_difference_as_percent_of_the_mean_size": 14.9, "mean_absolute_difference_in_changes_between_members_as_percent_of_their_mean_size": 40.7}, "RPBE against r²SCAN+rVV10": {"on_each_member's_sign": {"agree": 4, "disagree": 0}, "on_each_pair's_order": {"agree": 6, "disagree": 0}, "mean_difference": 0.456, "mean_absolute_difference_as_percent_of_the_mean_size": 9.8, "mean_absolute_difference_in_changes_between_members_as_percent_of_their_mean_size": 24.8}}}]}